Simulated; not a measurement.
{"formula": "La2YAu2Zn2Si4", "space_group": "Immm", "property": "relaxed structure and formation energy", "method": {"name": "r²SCAN", "program": "dft", "known_error": "On alloys and other crystals with few anions or none in our tests, it missed measured formation enthalpies by 0.05 eV per atom and volumes by 1.5% on average. Its competing phases and elements may have used any of our builds. Put on one zero, their energies agreed within 0.13 meV per atom in nine of ten, but about one magnetic run in fifty ended in another state."}, "notes": ["A learned potential took the relaxation's first steps, and DFT finished it. No distortion of lower symmetry was looked for, except any that an order of spins or orbitals brings, so the crystal may be unstable against one.", "The values with spin–orbit coupling rest on a further run, with no atom moved. All the others leave it out.", "The hull is built from a list of measured and predicted phases of these elements, in the same method. Most of those were relaxed by a learned potential and then loosely by DFT, which in a few left the potential's cell as it was.", "In our tests the cohesive energies of 22 transition metals missed by 0.4 eV per atom on average, and a compound carries its elements' errors in proportion.", "The states at the Fermi level are averaged over about 0.1 eV.", "A label such as Si1 counts that element's sites, in the structure's order.", "Our list of phases has no other structure of this formula, so none was compared."], "structure": {"cell": {"a": 4.236, "b": 4.299, "c": 24.69}, "sites": [["La", "4i", 0, 0, 0.1452], ["Y", "2b", 0, 0.5, 0.5], ["Au", "4j", 0.5, 0, 0.2506], ["Zn", "4i", 0, 0, 0.4067], ["Si", "4i", 0, 0, 0.3089], ["Si", "4j", 0.5, 0, 0.4529]], "relaxed_in": "r²SCAN", "before_relaxation": {"source": "a calculated one from the Open Quantum Materials Database", "space_group": "Immm", "cell": {"a": 4.256, "b": 4.286, "c": 24.818}, "sites": [["La", "4i", 0, 0, 0.1448], ["Y", "2b", 0, 0.5, 0.5], ["Au", "4j", 0.5, 0, 0.2502], ["Zn", "4i", 0, 0, 0.4068], ["Si", "4i", 0, 0, 0.3095], ["Si", "4j", 0.5, 0, 0.453]]}}, "values": {"formation_energy_eV_per_atom": -0.687, "energy_above_hull_meV_per_atom": 79, "cohesive_energy_eV_per_atom": 4.36, "band_gap_eV": 0.0, "states_at_fermi_level_per_eV_per_atom": 0.37, "unenhanced_sommerfeld_coefficient_mJ_per_K2_per_mol_of_atoms": 0.88, "density_g_per_cm3": 7.41, "volume_Å3_per_atom": 20.44, "magnetic_order": "none", "formation_energy_with_spin_orbit_eV_per_atom": -0.697, "band_gap_with_spin_orbit_eV": 0.0, "states_at_fermi_level_with_spin_orbit_per_eV_per_atom": 0.38, "dimensions_of_bonding": 3, "is_polar": false, "nearest_neighbours_Å": {"Si–Si": 2.32, "Zn–Si": 2.41, "Au–Si": 2.56, "Y–Zn": 3.15, "La–Si": 3.22}, "neighbours": {"La": "6 Si (4 at 3.22 and 2 at 3.24 Å), 4 Zn at 3.28 Å and 4 Au (2 at 3.35 and 2 at 3.36 Å)", "Y": "4 Zn at 3.15 Å and 8 Si at 3.23 Å", "Au": "4 Si (2 at 2.56 and 2 at 2.60 Å), 4 Au at 3.02 Å and 4 La (2 at 3.35 and 2 at 3.36 Å)", "Zn": "3 Si (2 at 2.41 and 1 at 2.42 Å), 2 Y at 3.15 Å and 4 La at 3.28 Å", "Si1": "1 Zn at 2.42 Å, 4 Au (2 at 2.56 and 2 at 2.60 Å) and 4 La at 3.22 Å", "Si2": "1 Si at 2.32 Å, 2 Zn at 2.41 Å, 4 Y at 3.23 Å and 2 La at 3.24 Å"}, "lowest_mixture_of_other_formulas": [{"formula": "La2AuSi3", "space_group": "Fmmm", "share_of_atoms": 0.485, "formation_energy_eV_per_atom": -0.906, "structure_is_from": "Alexandria"}, {"formula": "Y3Au2Si4", "space_group": "C2/m", "share_of_atoms": 0.273, "formation_energy_eV_per_atom": -0.88, "structure_is_from": "OQMD"}, {"formula": "LaAu2Zn9", "space_group": "I4_1/amd", "share_of_atoms": 0.242, "formation_energy_eV_per_atom": -0.356, "structure_is_from": "Alexandria"}], "energy_above_that_mixture_meV_per_atom": 79}, "notes_on_the_results": {"notes": ["The formation energy is relative to double hcp La, hcp Y (ferromagnetic in r²SCAN, unlike the real metal; the moments lower that metal by about 40 meV per Y atom), fcc Au, hcp Zn and diamond Si.", "No lower state came from starting with parallel spins."]}, "run_times": {"relaxation_and_ground_state": ["The learned potential PET-MAD, first guess at the structure, which DFT may not use (11 atoms): 14 s on 4 vCPUs (AMD EPYC).", "r²SCAN single point, 5 runs (11 atoms): from 10 s (144 k-points, light settings) to 28 s (400 k-points) on 4 vCPUs (AMD EPYC), summing to 91 s.", "r²SCAN relaxation (11 atoms, 200 k-points, 5 steps): 11 s on 16 vCPUs (AMD EPYC).", "r²SCAN single point with band energies (11 atoms, 200 k-points, bands at 174 k-points): 20 s on 16 vCPUs (AMD EPYC).", "r²SCAN single point with density of states (11 atoms, 147 k-points, 1,176-point k-mesh for the density of states): 13 s on 16 vCPUs (AMD EPYC).", "r²SCAN+SOC single point with density of states (11 atoms, 147 k-points, 1,176-point k-mesh for the density of states): 45 s on 16 vCPUs (AMD EPYC).", "Together these used 31 vCPU-minutes."]}}